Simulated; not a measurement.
{"formula": "SrPtAu", "space_group": "Imma", "property": "Mössbauer parameters", "of": {"nucleus": "197Au"}, "method": {"name": "r²SCAN", "program": "dft", "known_error": "Those of linear gold(I) were 11 to 38% too small, and those of square-planar gold(III) up to 1.9 mm/s off, most of all where the measured one is near zero."}, "notes": ["Spin–orbit coupling is left out, which can move the gradients at and beside Pt and Au. In our tests it moved some heavy elements' by next to nothing, and Bi's in Bi₂Se₃ by over half.", "The line was fitted to shifts from −1.47 to +2.45 mm/s, so one outside that range may be further off."], "structure": {"cell": {"a": 5.622, "b": 5.69, "c": 7.926}, "sites": [["Sr", "4e", 0, 0.25, 0.6286], ["Pt", "4a", 0, 0, 0], ["Au", "4c", 0.25, 0.25, 0.25]], "relaxed_in": "r²SCAN", "starting_structure": "a calculated one from the Alexandria database"}, "values": {"sites": {"Au": {"isomer_shift_mm_per_s": null, "quadrupole_splitting_mm_per_s": -3.26, "Vzz_1e21_V_per_m2": -30.4, "asymmetry": 0.24, "Vzz_axis": "at 33° to its shortest bond (to Pt)"}}}, "ground_state": {"method": "r²SCAN", "program": "dft", "energy_above_hull_meV_per_atom": 68, "magnetic_order": "none"}, "notes_on_the_results": {"notes": ["The parameters are for atoms at rest. Velocities are for the γ ray of 77.3 keV. The splitting has the sign of eQVzz, for the ground level's tabulated quadrupole moment Q of +547 mb (Stone, IAEA, INDC(NDS)-0833, 2021).", "At Au the isomer shift comes out as +3.07 mm/s.", "By Löwdin's projections in the DFT code, Au's d orbitals hold 9.63 electrons, and dxy + dx²−y² − (dxz + dyz)/2 − dz² is +0.04, with z along the axis of Vzz. These counts move charge from anions to cations, so they compare only between sites with like neighbours, and to about 0.03 electron. A positive imbalance makes Vzz more positive, but uneven p orbitals, which aren't counted, often outweigh it.", "The isomer shift is against a source in Pt, from the density at the nucleus by a straight line that is fitted to the measured shifts of 12 sites. It misses those by nearly a fifth of their range, so the shift isn't given as a value."]}, "run_times": {"this_property": ["r²SCAN single point with electric field gradients (6 atoms, 15×15×15 k-mesh): 3.7 min on 4 vCPUs (Intel Xeon).", "r²SCAN single point with electric field gradients on a coarser k-mesh as a check (6 atoms, 1,536 k-points): 51 s on 4 vCPUs (Intel Xeon).", "r²SCAN single point (6 atoms, 9×9×9 k-mesh): 23 s on 4 vCPUs (AMD EPYC).", "Together these used 20 vCPU-minutes."]}}